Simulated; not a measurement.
{"formula": "Cr5Te2Se6", "space_group": "C2/m", "property": "Bader charges", "method": {"name": "r²SCAN, with Bader's analysis of the density", "program": "our DFT code", "known_error": "In our tests on over 100 crystals, our DFT code's and VASP's mean charges of an element differed by 0.01 e in the median, and by about 0.3 e at most, in perchlorates, where our DFT code's match a calculation with all the electrons."}, "notes": ["Sites are numbered by element in the order of the structure's list, and are given only where an element's atoms differ by 0.05 e or more.", "A Bader charge is not an oxidation state: in a salt it's usually smaller, and in an alloy it also counts how the atoms share the space.", "Our own script averages the atoms' charges, and gives any maximum of the density on a bond between two like atoms of a non-metal or metalloid to those atoms.", "Electrons between the atoms, as in an electride, count as an atom's unless the density has a maximum there.", "The values leave out spin–orbit coupling.", "The remaining notes are on the crystal's structure and ground state.", "Without a U, r²SCAN can turn an insulating sulfide or selenide with moments into a metal, as r²SCAN did GaV₄S₈ in our tests, though most such metals had no gap in HSE06 either.", "r²SCAN can give a metal moments that are too large, or that the real one lacks, and can choose the wrong order.", "r²SCAN's large moments on Cr made several metals' volumes over 5% too large in our tests."], "caution": "The crystal's structure or ground state is in some doubt; see the notes after the results.", "values": {"mean_charges_e": {"Cr": 1.17, "Te": -0.43, "Se": -0.83}, "charges_of_unlike_sites_e": {"Cr1": 1.24, "Cr2": 1.14, "Cr3": 1.17}, "mean_basin_volumes_Å3": {"Cr": 11.1, "Te": 33.1, "Se": 26.3}}, "structure": {"cell": {"a": 11.835, "b": 7.356, "c": 8.718, "beta": 132.57}, "sites": [["Cr", "2a", 0, 0, 0], ["Cr", "4h", 0, 0.2576, 0.5], ["Cr", "4i", 0.2643, 0, 0.0014], ["Te", "4i", 0.4388, 0, 0.6637], ["Se", "4i", 0.0243, 0, 0.3219], ["Se", "8j", 0.2154, 0.2377, 0.1654]], "relaxed_in": "r²SCAN", "starting_structure": "a calculated one from the Open Quantum Materials Database"}, "ground_state": {"method": "r²SCAN", "program": "our DFT code", "energy_above_hull_meV_per_atom": 40, "magnetic_order": "ferromagnetic"}, "notes_on_the_results": {"notes": ["The remaining notes are on the crystal's structure and ground state.", "Another structure of this formula, one from OQMD in space group C2/m too but with its atoms arranged differently, lies 19 meV per atom below the crystal."]}, "run_times": {"this_property": ["Our DFT code, r²SCAN single point with Bader charges (13 atoms, 360 k-points, spin-polarised): 61 s on 16 vCPUs (AMD EPYC)."]}}